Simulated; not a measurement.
{"formula": "La2AgScTe5", "space_group": "Cmc2_1", "property": "spin–orbit splittings at the band edges", "method": {"name": "r²SCAN with spin–orbit coupling", "program": "dft", "known_error": "In our tests on 11 semiconductors with no atom heavier than tellurium, r²SCAN's split-off energies were typically 5% under the measured ones (in Carrier and Wei, arXiv:cond-mat/0403409), while its gaps are usually too narrow, and its spin splittings have had only one test against measurement (Sakano et al., arXiv:1205.3005)."}, "notes": ["The bands, and so the gap, were made self-consistent with spin–orbit coupling, with no atom moved.", "Coordinates of k are in the reciprocal axes of the conventional cell.", "The remaining notes are on the crystal's structure and ground state.", "r²SCAN+rVV10 puts Cu's and Ag's filled d levels too high, so such a compound's gap is typically 0.6 to 1.1 eV too narrow, and can close."], "caution": "Some of these results are doubtful; see the notes after them.", "structure": {"cell": {"a": 4.386, "b": 18.828, "c": 13.091}, "sites": [["Ag", "4a", 0, 0.0702, 0], ["La", "4a", 0, 0.3745, 0.1474], ["La", "4a", 0, 0.3877, 0.7659], ["Sc", "4a", 0, 0.3088, 0.4433], ["Te", "4a", 0, 0.0019, 0.6797], ["Te", "4a", 0, 0.1486, 0.4533], ["Te", "4a", 0, 0.1983, 0.1043], ["Te", "4a", 0, 0.2126, 0.7938], ["Te", "4a", 0, 0.4541, 0.3859]], "relaxed_in": "r²SCAN+rVV10", "starting_structure": "a calculated one from the Alexandria database"}, "values": {"r²SCAN_gap_without_the_coupling_eV": 0.34, "r²SCAN_gap_with_the_coupling_eV": 0.26, "valence_top_at": "near k = (0.01, 0, 0)", "conduction_bottom_at": "near k = (0, 0.08, 0)", "valence_spin_splitting_meV": 21, "valence_spin_splitting_coefficient_α_eV_Å": 0.53, "conduction_spin_splitting_meV": 7, "conduction_spin_splitting_coefficient_α_eV_Å": 0.13}, "ground_state": {"method": "r²SCAN+rVV10", "program": "dft", "energy_above_hull_meV_per_atom": 29, "magnetic_order": "none"}, "notes_on_the_results": {"notes": ["r²SCAN's gap with the coupling, 0.26 eV, is well under HSE06's with spin–orbit coupling, 0.55, which can make the spin splittings many times too large.", "Without the coupling, the valence edge at Γ has three levels within 511 meV. With it, the second pair of levels there lies 406 meV lower than the first, and the third 631 meV lower. The closest fit to one threefold level has a split-off energy of 280 meV. That doesn't count as a value, since levels so far apart may be unrelated, and fit by chance.", "Without the coupling, the conduction edge isn't a threefold level that lies clear of the other bands, so it gets no split-off energy.", "Spins at the valence edge: the band's two branches lie 21 meV apart. The edge lies 0.020 Å⁻¹ from Γ, where time reversal makes them meet, and 2.8 meV higher than the band there. Near Γ they part by 2αk, with a linear coefficient α of 0.53 eV Å along [1 0 0], 0.08 along [0 1 0], and next to nothing at right angles to both. The spins keep mostly to one axis, along [0 1 0]. Their component along it makes up 98% of their squared length, with each direction of k weighted by its splitting squared. Rashba's pattern makes up 63% of the spins' squared length, with the same weights.", "Spins at the conduction edge: the band's two branches lie 7.2 meV apart. The edge lies 0.028 Å⁻¹ from Γ, where time reversal makes them meet, and under 1 meV lower than the band there. Near Γ they part by 2αk, with a linear coefficient α of 0.13 eV Å along [0 1 0] and next to nothing across it. The spins keep mostly to one axis, along [1 0 0]. Their component along it makes up 98% of their squared length, with each direction of k weighted by its splitting squared. Rashba's pattern makes up 63% of the spins' squared length, with the same weights.", "The remaining notes are on the crystal's structure and ground state.", "The ground state's band edges weren't searched for again with spin–orbit coupling, so its gap with that may be too wide."]}, "run_times": {"this_property": ["r²SCAN single point, 2 runs (18 atoms): 28 s (20 k-points) and 54 s (80 k-points) on 4 vCPUs (AMD EPYC).", "r²SCAN single point with band energies, 2 runs (18 atoms, 80 k-points): 21 s (bands at 4 k-points) and 34 s (bands at 50 k-points) on 16 vCPUs (AMD EPYC).", "r²SCAN+SOC single point with band energies (18 atoms, 24 k-points, with a search for the band edges over many further k-points): 2.9 min on 16 vCPUs (AMD EPYC).", "Together these used 67 vCPU-minutes."]}}